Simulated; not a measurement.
{"formula": "K2LiPuCl5", "space_group": "Cmc2_1", "property": "magnetic ordering temperature, exchange couplings and magnons", "method": {"name": "r²SCAN+U (U = 1 eV on Pu) fit to collinear orders' energies, with a classical Monte Carlo", "program": "The DFT code and UppASD 6.0.2", "known_error": "Our tests had too few crystals with such spins to give its error."}, "notes": ["These values belong to the calculated collinear order, which may well not be the real one, and another order would have others.", "The couplings are from the energies of collinear orders, with the relaxed crystal held. 10 runs were made, in cells of up to 36 atoms. The k-meshes have 24 to 81 points.", "The Curie–Weiss temperature is much rougher than an ordering temperature, and can have the wrong sign where couplings compete.", "With the same couplings, quantum spins S would have mean-field and Curie–Weiss temperatures (S + 1)/S times as large as these classical ones.", "With a U the couplings and magnons may still be too strong. Classical spins order too low, which can hide that in the temperature.", "The remaining notes are on the crystal's structure and ground state.", "In our tests, r²SCAN+U put plutonium's dihalides, Pu₂Cl₅ and Pu₂Br₅ 40 to 110 meV per atom below mixtures of the metal and the trihalide. That is doubtful, since a study of the phase diagram of Pu and PuCl₃ found no lower chloride (Los Alamos report LADC-5728).", "The ground state's two gaps alone don't show whether spin–orbit coupling has inverted the bands.", "With spin–orbit coupling a gap in r²SCAN+U is usually too narrow, unless the bands are inverted, so it needn't be nearer the real one than the gap without.", "r²SCAN+U can choose the wrong magnetic order, or give one to a crystal that really has none."], "caution": "Some of these results are doubtful; see the notes after them.", "structure": {"cell": {"a": 4.234, "b": 17.824, "c": 13.231}, "sites": [["K", "4a", 0, 0.1003, 0], ["K", "4a", 0, 0.1278, 0.3448], ["Li", "4a", 0, 0.4572, 0.2547], ["Pu", "4a", 0, 0.1968, 0.6488], ["Cl", "4a", 0, 0.0355, 0.672], ["Cl", "4a", 0, 0.2879, 1.0025], ["Cl", "4a", 0, 0.3196, 0.2974], ["Cl", "4a", 0, 0.354, 0.6698], ["Cl", "4a", 0, 0.4904, 0.9115]], "relaxed_in": "r²SCAN+U (U = 1 eV on Pu)", "starting_structure": "a calculated one from the Alexandria database"}, "values": {"curie_temperature_K": null}, "ground_state": {"method": "r²SCAN+U", "program": "dft", "energy_above_hull_meV_per_atom": 13, "magnetic_order": "ferromagnetic", "kind_of_order_is_decided_in_this_method": false}, "notes_on_the_results": {"notes": ["Because of the f moments of Pu, none of the figures below is given as a value.", "They are fitted to E = −Σ J e·e over pairs of unit vectors, so a positive J favours parallel spins. There are 3 couplings, out to 9.2 Å, which take in those of longer bonds. The fit has no separate term for one bond within that reach, at 8.47 Å, so its coupling is either missing or taken in by others. The model lacks a coupling between spins two steps apart along a row of neighbours, at 8.5 Å, which no order in a merely doubled cell can show. The fit misses the energies by 0.01 meV per spin, where those energies span 28 meV per spin. The spins are Pu 6.0 μB, by the orders' net moments. Spin–orbit coupling is left out, and the functional describes the f moments of Pu badly, so what follows may be far from the truth.", "The chief couplings in meV, each with the first atom's number of such neighbours: Pu–Pu +13.6 (2 at 4.23 Å), +0.11 (4 at 7.20 Å), +0.03 (4 at 9.16 Å).", "All of one atom's couplings add up to: Pu +27.8 meV.", "In the model this order is stable against every small turn, so no spiral, canting or other order lies lower. But the coupling that the model lacks, two steps along a row, can turn such an order into a spiral, and usually lowers the ordering temperature. So a spiral isn't ruled out for the crystal.", "In a classical Monte Carlo (UppASD) it orders at 20 K, against 108 K in mean field. Its couplings of over a twentieth of the strongest join the spins only into chains. The Monte Carlo's figure then rests on what little holds the order together, and on the shape of the sample that was simulated, so it isn't given as a value. Whether and where the real crystal orders would also depend on quantum fluctuations and on the anisotropy, which is left out. The Curie–Weiss temperature is +108 K for these classical spins.", "Magnons, by UppASD's linear spin-wave theory without anisotropy: their band is 18 meV wide, and the stiffness D of ħω = Dq² is 7.2 meV Å², the geometric mean of three principal values that run from 1.4 to 82. That is an exchange stiffness A of 0.07 pJ/m.", "The remaining notes are on the crystal's structure and ground state.", "The lowest calculated mixture of competing phases rests on the fitted energy of Pu, with which that metal's compounds can be off by 1 eV for each of its atoms. Alloys and other metal-rich compounds of Pu are left out in r²SCAN+U, and one of them might lower the mixture.", "The ground state's moments on plutonium are the spins alone, without the orbital moments that spin–orbit coupling brings. The real moments on plutonium, and their order, may be quite different, or they may vanish.", "The magnetic order is undecided, since the lowest states are too close to rank with confidence."]}, "run_times": {"this_property": ["r²SCAN+U single point, 10 runs (spin-polarised): from 79 s to 4.6 min (both of those: 36 atoms, 40 k-points) on 16 vCPUs, summing to 31 min.", "UppASD, classical Heisenberg Monte Carlo temperature scan with the model's ground state and spin waves (2 spins and 10 couplings per cell, supercells of some thousands of spins): 25 s on 16 vCPUs (AMD EPYC).", "Together these used 8.5 vCPU-hours."]}}